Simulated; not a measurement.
{"formula": "Sc6Ge2SbTe3", "space_group": "C2/m", "property": "Mössbauer parameters", "of": {"nucleus": "121Sb"}, "method": {"name": "r²SCAN", "program": "dft", "known_error": "In our tests its isomer shifts missed 16 measured ones by 0.5 mm/s on average, and its quadrupole couplings missed 83 measured ones of various elements, three of them Sb's, by 10% in the median."}, "notes": ["The parameters are for atoms at rest. Velocities are for the γ ray of 37.13 keV. The coupling is eQVzz, for the ground level's tabulated quadrupole moment Q of −543 mb (Stone, IAEA, INDC(NDS)-0833, 2021).", "The isomer shift is against InSb, from the density at the nucleus by a straight line that is fitted to the measured shifts of 16 sites. In our tests that line put InSb itself at +0.47 mm/s, and not at zero. How well it ranks similar crystals hasn't been tested.", "Spin–orbit coupling is left out, which can move the gradients at and beside Sb and Te. In our tests it moved some heavy elements' by next to nothing, and Bi's in Bi₂Se₃ by over half."], "values": {"sites": {"Sb": {"isomer_shift_mm_per_s": 1.44, "quadrupole_coupling_mm_per_s": -0.51, "Vzz_1e21_V_per_m2": 1.17, "asymmetry": 0.33, "Vzz_axis": "along a"}}}, "structure": {"cell": {"a": 17.877, "b": 4.059, "c": 8.222, "beta": 103.9}, "sites": [["Sc", "4i", 0.1679, 0, 0.1125], ["Sc", "4i", 0.1752, 0, 0.5663], ["Sc", "4i", 0.4875, 0, 0.7488], ["Ge", "4i", 0.332, 0, 0.6639], ["Sb", "2a", 0, 0, 0], ["Te", "2c", 0, 0, 0.5], ["Te", "4i", 0.3365, 0, 0.1659]], "relaxed_in": "r²SCAN", "starting_structure": "a calculated one from the Alexandria database"}, "ground_state": {"method": "r²SCAN", "program": "dft", "energy_above_hull_meV_per_atom": 10, "magnetic_order": "none"}, "notes_on_the_results": {"notes": ["By Löwdin's projections, Sb's valence shell holds 1.59 s and 4.11 p electrons, of which the p orbital along the axis of Vzz holds 1.38 electrons, and the two across it 1.37 each on average. These counts move charge from anions to cations, so they compare only between sites with like neighbours, and to about 0.03 electron. In our tests an imbalance of under 0.2 electron followed the gradient poorly. In a few test crystals an s electron was worth about −19 mm/s of shift, and a p electron +1."]}, "run_times": {"this_property": ["r²SCAN single point with electric field gradients, 2 runs (12 atoms): 10 s (288 k-points) and 28 s (756 k-points) on 16 vCPUs (AMD EPYC).", "r²SCAN single point (12 atoms, 288 k-points): 19 s on 16 vCPUs (AMD EPYC).", "Together these used 15 vCPU-minutes."]}}